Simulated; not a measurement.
{"formula": "V2AlC", "space_group": "P6_3/mmc", "property": "sound speeds, the Debye temperature, and rough estimates of the thermal conductivity", "method": {"name": "Christoffel's equation for sound, starting from the crystal as relaxed in revTPSS", "program": "VASP 6.6.1", "run_in": "revTPSS", "by_quantity": ["Debye temperature, longitudinal speed of sound, transverse speed of sound: revTPSS, from the elastic constants"], "in_general": "The elastic constants, from strained cells in the ground state's own method, give the speeds and the Debye temperature. Cahill's model gives the conductivity of a glass, and Slack's formula a rough one for the crystal, with no scattering calculated and the anharmonicity guessed from Poisson's ratio. In our test on 51 measured crystals, with r²SCAN's elastic constants, Slack's was typically off by a factor of 2.6, either way. The ground state's own program gives the stresses. Our own scripts fit the elastic constants to them, and apply the published formulas."}, "structure": {"cell": {"a": 2.882, "c": 13.078}, "sites": [["V", "4f", "1/3", "2/3", 0.5857], ["Al", "2c", "1/3", "2/3", 0.25], ["C", "2a", 0, 0, 0]], "relaxed_in": "revTPSS", "starting_structure": "a calculated one from the Materials Project"}, "values": {"longitudinal_sound_speed_of_a_polycrystal_in_km/s": 8.64, "shear_sound_speed_of_a_polycrystal_in_km/s": 5.31, "Debye_mean_of_the_sound_speeds_in_km/s": 5.85, "highest_sound_speed_in_any_direction_in_km/s": 8.87, "lowest_sound_speed_in_any_direction_in_km/s": 4.87, "acoustic_impedance_of_a_polycrystal_in_MRayl": 43.0, "Debye_temperature_from_the_elastic_constants_in_K": 766, "least_lattice_thermal_conductivity_at_300_K_by_Cahill's_model_in_W/(m_K)": 1.49, "lattice_thermal_conductivity_at_300_K_by_Slack's_formula_in_W/(m_K)": null}, "notes_on_the_results": {"notes": ["Sound, from the elastic constants by VASP's revTPSS: in a polycrystal 8.64 km/s lengthwise and 5.31 in shear, from a bulk modulus of 184 GPa, a shear modulus of 140 GPa and a density of 4.97 g/cm³. Its acoustic impedance is 43.0 MRayl.", "The three waves' speeds in km/s are 8.44, 5.68 and 5.25 along a; 8.30, 5.68 and 5.68 along c. Over all directions they range from 4.87 to 8.87.", "Debye temperature: 766 K, from a mean speed of 5.85 km/s, which is over the single crystal's directions and weights the slowest waves most.", "Cahill's model gives 1.49 W/(m K) at 300 K for the conductivity that its lattice would have as a glass, which is roughly the least that it could have.", "In revTPSS it is a metal, whose electrons carry and scatter heat, so Slack's estimate is left out."]}, "run_times": {"this_calculation": ["The learned potential PET-OMat, finite-difference Hessian to precondition DFT's relaxation, 4 runs (8 atoms): 11 to 13 s each on 4 vCPUs (AMD EPYC), summing to 47 s.", "VASP, revTPSS relaxation in a fixed cell for the elastic constants, 2 runs (8 atoms, 3,174 k-points, 3 steps): 11 to 12 min each on 16 vCPUs (AMD EPYC).", "VASP, revTPSS relaxation in a fixed cell for the elastic constants, 2 runs (8 atoms, 3,174 k-points, 3 steps): 23 to 25 min each on 32 vCPUs (AMD EPYC).", "Together these used 32 vCPU-hours."]}}